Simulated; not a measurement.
{"formula": "TbPtSb", "space_group": "F-43m", "property": "point defect", "of": {"defect": "Ge on Sb's site"}, "method": {"name": "HSE06 supercell at one k-point, with the atoms held where r²SCAN left them after a search in PBEsol, and corrected for its size", "program": "VASP 6.6.1, with our DFT code for the band gap and the permittivities, and pydefect 0.10.1 for the correction"}, "notes": ["Charges from +1 to −1 were calculated, in a supercell of 48 atoms whose images lie 11.4 Å apart. There, at one mean-value k-point, away from Γ, VASP relaxed eight defect structures with PBEsol, and then, with r²SCAN, the best at each charge that the defect held. A relaxation stops, often at its first step in the second functional, once it is predicted to gain under 4 meV more in the first or 8 meV in the second, and that gain is counted. One that runs out of steps may have up to 50 meV left. The size correction (after Kumagai and Oba) uses a static permittivity of 19.3. Across a direct gap of only 0.47 eV that permittivity may be too large, and so the correction too small.", "This method can miss carriers that trap themselves on low-spin Co in its oxides, so it may miss one on Pt here, and a shallow level may in truth be deep.", "Only the nearest neighbours are listed, so longer bonds may be left out.", "A shallow level's depth isn't the hybrid's own, since the model takes its mass and permittivity from the study in r²SCAN.", "The remaining notes are on the crystal's structure and ground state.", "Tb is calculated as trivalent, with its 4f electrons held in the core, so their moment and levels are left out. Its PAW file is pslibrary's, regenerated with an added f projector that was set by agreement with VASP.", "The ground state's band edges weren't searched for again with spin–orbit coupling, so its gap with that may be too wide. The ground state's two gaps alone don't show whether spin–orbit coupling has inverted the bands.", "With spin–orbit coupling a gap in r²SCAN is usually too narrow, unless the bands are inverted, so it needn't be nearer the real one than the gap without.", "The ground state's values with spin–orbit coupling are our DFT code's without it, plus the changes that VASP finds in r²SCAN, since our DFT code can't add it with our PAW files that hold 4f electrons in the core."], "caution": "Some of these results are doubtful; see the notes after them.", "values": {"host_band_gap_eV": 0.81, "stable_charges": [0, -1], "transition_levels": [{"charges": "0/-1", "above_valence_band_eV": 0.01, "below_conduction_band_eV": 0.8, "kind": "shallow acceptor"}]}, "structure": {"cell": {"a": 6.59}, "sites": [["Tb", "4a", 0, 0, 0], ["Pt", "4c", 0.25, 0.25, 0.25], ["Sb", "4b", 0.5, 0.5, 0.5]], "relaxed_in": "r²SCAN", "starting_structure": "a calculated one from the Materials Project"}, "ground_state": {"method": "r²SCAN", "program": "our DFT code", "energy_above_hull_meV_per_atom": 0, "magnetic_order_without_4f_moments": "none"}, "notes_on_the_results": {"notes": ["VASP then ran HSE06 on two of the defect's structures and on the perfect cell, with the atoms held. Those are the states that were stable in r²SCAN or might become so, and the hybrid hasn't tested any other charge. The valence-band top is the perfect cell's highest level, moved by r²SCAN's step from its k-point to the true top, and the gap of 0.8 eV is HSE06's by our DFT code. These values leave out spin–orbit coupling, which narrows the ground state's gap by 0.24 eV. The 4f electrons of Tb are held in the core, so any band edge, level or trapping that they would bring is left out.", "As the Fermi level rises through the gap, the defect's charge goes from 0 to −1. (0/−1) is shallow: no deeper state of its hole was found, and a hydrogen-like model with a calculated band mass of 0.32 free-electron masses binds it by roughly 0.012 eV. No positive state was found to be stable in the gap.", "Counting from the valence-band top, the study from r²SCAN's energies, in the same gap, has (0/−1) shallow, about 0.012 eV from the valence-band top by a hydrogen-like model.", "At a charge of −1, it has 4 Pt at 2.81 Å and 6 Tb at 3.24 Å, where Sb had 4 Pt at 2.85 Å and 6 Tb at 3.29 Å.", "In HSE06 some of the charge is in a band at a charge of 0, so that state is left out.", "These further numbers aren't settled. A state at a charge of 0 isn't counted, since some of the charge is in a band. If it is counted, then by HSE06's own states, at 0 and −1, (0/−1) lies 0.28 eV inside the valence band. The energy of so spread a hole depends on the cell. At its one k-point, the perfect crystal's highest filled level lies 0.55 eV below the valence-band top, and the hole gains up to 0.11 eV by exchange with itself.", "The remaining notes are on the crystal's structure and ground state.", "Without spin–orbit coupling, a narrow gap in r²SCAN of a compound of Sb, Te, Hg or Tl can be too wide as well as too narrow."], "on_the_method": {"known_error": "Only two deep acceptors' levels were checked, which were 0.06 and 0.13 eV deeper than measured."}}, "run_times": {"this_property": ["Our DFT code, r²SCAN single point (3 atoms, 5×5×5 k-mesh): 4 s on 4 vCPUs (Intel Xeon).", "Our DFT code, HSE06 single point (3 atoms, 6×6×6 k-mesh): 20 s on 16 vCPUs (Intel Xeon).", "Our DFT code, r²SCAN single point with band energies (3 atoms, 7×7×7 k-mesh, bands at 4 k-points): 6 s on 4 vCPUs (Intel Xeon).", "Our DFT code, r²SCAN DFPT Γ-point phonons, permittivity and Born charges with their ground state (3 atoms, 8×8×8 k-mesh, 10×10×10 non-uniform k-mesh for the field's response in a reduced basis): 2.0 min on 4 vCPUs (AMD EPYC).", "pydefect, finite-size charge corrections, 8 runs: 1 to 2 s each on 4 vCPUs (AMD EPYC), summing to 15 s.", "Its runs, timed or not, include those on the perfect crystal, and the semilocal search for the defect's structures."]}}